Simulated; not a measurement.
{"formula": "BiCu2O2(AsO4)", "space_group": "Pnma", "property": "relaxed structure and formation energy", "method": {"name": "r²SCAN+U (U = 3 eV on Cu)", "program": "dft", "known_error": "On oxides, oxysalts and halides of mono- and divalent Cu in our tests, each left out of the fit of its elements' energies, it missed measured formation enthalpies by 0.02 eV per atom on average. Its competing phases and elements may have used one too. Put on one zero, their energies agreed within 0.13 meV per atom in nine of ten, but about one magnetic run in fifty ended in another state."}, "notes": ["A learned potential took the relaxation's first steps, and DFT finished it. No distortion of lower symmetry was looked for, except any that an order of spins or orbitals brings, so the crystal may be unstable against one.", "The values with spin–orbit coupling rest on a further run, with no atom moved and the spins started along c. All the others leave it out. In our tests on four compounds of Pb, formation energies lay 0.12 eV per atom below measured enthalpies on average without the coupling, and 0.03 below with it.", "The hull is built from a list of measured and predicted phases of these elements, in the same method. Most of those were relaxed by a learned potential and then loosely by DFT, which in a few left the potential's cell as it was.", "The energies of the metals with a U, and of O₂, F₂ and Cl₂, each have a shift that is fitted to measured formation enthalpies.", "A label such as Cu1 counts that element's sites, in the structure's order.", "Our list of phases has no other structure of this formula, so none was compared.", "Its gap is called direct or indirect in the zone of the magnetic cell, which is twice as large as the crystal's primitive cell and folds its bands.", "In our tests on ten oxides and oxychlorides of divalent Cu, the gap in r²SCAN with a U missed measured ones by 0.4 eV on average, and was from 1.0 too narrow to 0.4 too wide.", "r²SCAN+U can choose the wrong magnetic order, or give one to a crystal that really has none.", "Where Cu is beyond divalent, the gap and the moments can be false: r²SCAN with a U gave both to LaCuO₃, whose films are paramagnetic metals (Wang et al., arXiv:2504.07369, 2025)."], "caution": "Some of these results are doubtful; see the notes after them.", "structure": {"cell": {"a": 12.244, "b": 5.27, "c": 7.701}, "sites": [["Bi", "4c", 0.0567, 0.25, 0.1466], ["Cu", "4c", 0.1307, 0.25, 0.7209], ["Cu", "4c", 0.3041, 0.25, 0.4585], ["As", "4c", 0.373, 0.25, 0.9796], ["O", "4c", 0.3771, 0.25, 0.7629], ["O", "4c", 0.4974, 0.25, 0.0676], ["O", "8d", 0.0885, 0.502, 0.8913], ["O", "8d", 0.1997, 0.0053, 0.5587]], "relaxed_in": "r²SCAN+U (U = 3 eV on Cu)", "before_relaxation": {"source": "a calculated one from the Materials Project", "space_group": "Pnma", "cell": {"a": 12.488, "b": 5.294, "c": 7.751}, "sites": [["Bi", "4c", 0.0575, 0.25, 0.1499], ["Cu", "4c", 0.1277, 0.25, 0.7184], ["Cu", "4c", 0.3059, 0.25, 0.4551], ["As", "4c", 0.3727, 0.25, 0.9755], ["O", "4c", 0.379, 0.25, 0.7558], ["O", "4c", 0.4973, 0.25, 0.0651], ["O", "8d", 0.0892, 0.5012, 0.8893], ["O", "8d", 0.2003, 0.011, 0.556]]}}, "values": {"formation_energy_eV_per_atom": -1.236, "energy_above_hull_meV_per_atom": 6, "band_gap_eV": 2.01, "gap_is_direct": true, "least_direct_gap_eV": 2.01, "density_g_per_cm3": 6.78, "volume_Å3_per_atom": 12.42, "magnetic_order": "antiferromagnetic", "kind_of_order_is_decided_in_this_method": true, "net_moment_μB_per_formula_unit": 0.0, "formation_energy_with_spin_orbit_eV_per_atom": -1.188, "band_gap_with_spin_orbit_eV": 2.0, "dimensions_of_bonding": 3, "is_polar": false, "nearest_neighbours_Å": {"As–O": 1.67, "Cu–O": 1.93, "Bi–O": 2.23}, "neighbours": {"Bi": "7 O (5 at 2.23 to 2.40 and 2 at 2.90 Å) [2 more O at 3.34 Å]", "Cu1": "5 O (2 at 1.94, 2 at 1.98 and 1 at 2.76 Å) [CuO₄ square, angles 81 to 95°; 2 more O at 3.03 to 3.11 Å]", "Cu2": "5 O (2 at 1.93, 2 at 1.97 and 1 at 2.51 Å) [distorted CuO₅ square pyramid]", "As": "4 O (2 at 1.67 and 2 at 1.72 Å) [AsO₄ tetrahedron, angles 103 to 112°]", "O1": "1 As at 1.67 Å, 1 Cu at 2.51 Å (As–O–Cu 157°) and 2 Bi at 2.90 Å", "O2": "1 As at 1.67 Å, 1 Bi at 2.32 Å (As–O–Bi 132°) and 1 Cu at 2.76 Å", "O3": "2 Cu at 1.93 and 1.94 Å (118° apart) and 2 Bi at 2.23 and 2.40 Å", "O4": "1 As at 1.72 Å and 2 Cu at 1.97 and 1.98 Å"}, "shortest_distances_of_other_pairs_Å": {"Cu–Cu": 2.93, "Bi–Cu": 3.2, "Bi–Bi": 3.74}, "lowest_mixture_of_other_formulas": [{"formula": "BiAsO4", "space_group": "I4_1/a", "share_of_atoms": 0.6, "formation_energy_eV_per_atom": -1.529, "structure_is_from": "the Materials Project"}, {"formula": "CuO", "space_group": "C2/c", "share_of_atoms": 0.4, "formation_energy_eV_per_atom": -0.813, "structure_is_from": "the Materials Project"}], "energy_above_that_mixture_meV_per_atom": 6}, "notes_on_the_results": {"notes": ["The formation energy is relative to rhombohedral Bi, Cu's fitted energy, black As (not its usual form) and O₂'s fitted energy.", "The relaxed crystal is itself among the listed phases, one from the Materials Project, and the Materials Project or the COD lists a sample in its space group.", "In its magnetic order, a distortion shifts atoms by up to 0.01 Å, which is averaged out in the structure that is given.", "Occupations of the d shells' natural orbitals, out of 1 for each spin, with U = 3 eV on Cu: Cu1, majority 1.00 × 3, 0.99 × 2 and minority 1.00 × 3, 0.98, 0.34; Cu2, majority 1.00 × 3, 0.99, 0.98 and minority 1.00 × 3, 0.98, 0.36.", "The electrons with a U may settle in several states, and this is the lowest that a search found in this cell."]}, "run_times": {"relaxation_and_ground_state": ["The learned potential PET-MAD, first guess at the structure, which DFT may not use (40 atoms): 14 s on 4 vCPUs (AMD EPYC).", "r²SCAN+U single point, 59 runs (spin-polarised): from 15 s (40 atoms, 24 k-points, light settings) to 1.9 min (80 atoms, 48 k-points) on 16 vCPUs (AMD EPYC), summing to 32 min.", "r²SCAN+U single point (40 atoms, 24 k-points, light settings): 28 s on 4 vCPUs (AMD EPYC).", "r²SCAN+U search for the lowest filling of the orbitals (40 atoms, 6 k-points, spin-polarised, light settings): 2.0 min on 4 vCPUs (AMD EPYC).", "r²SCAN+U search for the lowest filling of the orbitals (80 atoms, 4 k-points, spin-polarised, light settings): 74 s on 16 vCPUs (Intel Xeon).", "r²SCAN+U relaxation, 3 runs (spin-polarised): from 45 s (40 atoms, 24 k-points, 8 steps) to 98 s (40 atoms, 24 k-points, 6 steps) on 16 vCPUs (AMD EPYC), summing to 4.0 min.", "r²SCAN+U single point with band energies, 4 runs (80 atoms, spin-polarised): from 71 s (8 k-points, bands at 15 k-points) to 3.7 min (48 k-points, bands at 56 k-points) on 16 vCPUs (AMD EPYC), summing to 8.9 min.", "r²SCAN+U+SOC single point with band energies (80 atoms, 8 k-points, bands at 15 k-points): 73 min on 32 vCPUs (Intel Xeon).", "Together these used 51 vCPU-hours."]}}